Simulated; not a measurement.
{"material": "amorphous Sn₁₅Ge₁₄Te₇₁", "nominal_atomic_percent": {"Ge": 14.0, "Sn": 15.0, "Te": 71.0}, "how_its_cells_were_made": "A learned potential (a NEP) cooled 6 melts of about 100 atoms (starting temperature 1200 K) at 0.7 K/ps, under 0.3 GPa, and another, PET-MAD, annealed them. VASP, in r²SCAN+rVV10 without spin, then relaxed each glass's atoms and volume at 0 K. The melts were cooled under a load, which was chosen to bring six trial glasses near their measured densities. So fast a quench leaves more disorder than a real glass has, and the composition may really crystallise or unmix.", "cell": "Number 5 of 6. One cell's values scatter about the glass's.", "atoms_in_the_cell": {"Ge": 14, "Sn": 15, "Te": 71}, "structure": {"method": "A learned potential's quench, last relaxed in r²SCAN+rVV10 by our DFT code.", "cubic_cell_side_angstrom": 15.027, "positions_angstrom": {"Ge": [[1.99, 9.68, 3.27], [1.74, 3.43, 7.2], [4.7, 0.93, 6.35], [10.62, 14.93, 0.81], [4.94, 5.66, 12.51], [2.6, 1.14, 2.95], [11.47, 6.69, 15.02], [13.76, 1.0, 2.62], [0.39, 7.93, 0.44], [10.69, 7.55, 6.93], [2.96, 12.09, 12.02], [11.41, 0.09, 3.2], [9.44, 1.1, 12.87], [9.72, 6.61, 3.43]], "Sn": [[8.91, 11.53, 4.84], [5.72, 1.56, 13.44], [13.36, 4.46, 7.86], [1.47, 13.58, 8.39], [13.94, 7.03, 11.95], [1.29, 4.9, 3.39], [0.53, 14.02, 14.39], [9.97, 5.4, 11.3], [4.36, 8.98, 0.33], [5.33, 12.44, 3.85], [5.12, 12.26, 7.95], [7.7, 1.84, 9.59], [7.67, 12.79, 11.47], [13.31, 7.93, 3.86], [13.73, 9.34, 7.99]], "Te": [[8.09, 3.27, 12.26], [2.13, 14.58, 11.82], [14.43, 2.05, 0.25], [7.58, 3.28, 3.07], [11.34, 2.01, 14.44], [9.83, 14.77, 10.64], [2.71, 10.98, 9.58], [9.59, 4.39, 8.51], [7.15, 8.99, 1.48], [5.75, 14.76, 10.55], [7.45, 10.73, 9.44], [0.62, 4.3, 9.73], [0.02, 11.7, 6.5], [4.53, 6.99, 6.46], [11.35, 5.61, 5.26], [3.19, 1.53, 8.51], [3.36, 13.72, 5.73], [4.96, 3.84, 9.31], [0.18, 6.89, 6.51], [6.05, 10.5, 5.83], [9.63, 4.57, 1.74], [10.95, 8.53, 2.11], [10.19, 9.41, 11.77], [14.05, 0.11, 9.43], [12.63, 13.25, 7.54], [14.59, 1.81, 6.61], [1.95, 2.95, 1.09], [11.55, 9.77, 5.93], [7.17, 14.47, 7.28], [1.28, 11.03, 13.71], [2.29, 9.99, 5.79], [6.15, 5.88, 14.84], [0.03, 2.11, 11.35], [12.36, 12.95, 0.44], [3.72, 14.73, 14.51], [4.88, 0.16, 2.05], [8.65, 2.83, 5.77], [5.86, 9.13, 11.61], [6.57, 6.18, 10.54], [7.63, 7.85, 4.45], [9.49, 11.5, 13.36], [3.63, 2.8, 4.71], [8.19, 14.61, 14.68], [3.74, 3.35, 12.24], [8.14, 7.41, 7.27], [5.75, 4.43, 6.64], [1.1, 5.87, 13.43], [14.13, 5.9, 1.75], [5.33, 11.5, 13.08], [14.64, 10.16, 2.38], [11.71, 12.62, 3.67], [9.22, 7.38, 13.41], [12.05, 11.43, 9.57], [7.59, 14.26, 4.51], [3.36, 11.44, 1.88], [12.01, 7.13, 9.18], [13.05, 8.7, 14.16], [7.57, 11.65, 1.98], [0.52, 9.07, 10.38], [2.45, 6.97, 8.23], [0.67, 14.4, 3.26], [9.18, 12.53, 7.89], [11.5, 2.54, 9.17], [5.42, 3.39, 0.85], [3.11, 7.51, 12.22], [12.99, 13.91, 12.84], [14.09, 11.44, 11.64], [10.75, 1.0, 5.6], [3.16, 7.44, 2.57], [13.96, 3.16, 4.17], [12.44, 4.67, 12.51]]}}, "density": {"method": "The volume that VASP's r²SCAN+rVV10 gave after the learned potential's quench.", "known_error": "It was about 4% under the measured density in 32 chalcogenide glasses and films.", "g_per_cm3": 5.8}, "thermal_conductivity": {"method": "Calculated by the harmonic theory of Allen and Feldman, in r²SCAN+rVV10 without spin, by our plane-wave PAW DFT code. That relaxed the cell's atoms again at its volume, to 0.003 eV/Å, and found its force constants by perturbation theory, at 300 eV and Γ. They were interpolated to 4×4×4 wavevectors. The long-ranged forces of the Born charges are left out in this cell, where the filled and empty levels at that k-point, which may be a defect's, lie within 0.5 eV, and the levels there are smeared by 0.05 eV. A mode's diffusivity sums its couplings to the others by the heat flux, and we gave that sum's delta function a Gaussian's standard deviation of 0.28 meV, which is four spacings of the lower half of the modes. The modes have Bose–Einstein statistics, and the structure is frozen at every temperature. Anharmonicity, the long free paths of sound waves, any electrons' heat and a film's interfaces are left out.", "known_error": "It usually reads low, and it failed its check on changes. For about 35 chalcogenide glasses and films at room temperature, it gave a median of about 0.75 of the measured value, and 0.6 to 1.15 for eight in ten. Most bulk selenides read about 0.7, as did Ge₂Sb₂Te₅, the best-measured film, while one laboratory's films and two Te-rich glasses mostly read high. It followed the changes among bulk Ge–Ga–Se glasses, but among like tellurides it did worse than assuming none. Other temperatures are unchecked, and many such glasses soften or crystallise below 600 K.", "at_300_k_w_per_m_k": 0.15, "along_x_y_and_z_at_300_k_w_per_m_k": [0.155, 0.143, 0.151], "by_temperature_w_per_m_k": {"100 K": 0.142, "150 K": 0.146, "200 K": 0.148, "250 K": 0.149, "300 K": 0.15, "400 K": 0.15, "500 K": 0.15, "600 K": 0.15}}, "run_times": ["r²SCAN+rVV10 relaxation, perturbation theory and Allen–Feldman sums in our DFT code (100 atoms): 3,283 s on 16 vCPUs (AMD EPYC)."]}